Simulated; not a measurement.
{"formula": "Li2CoP2O7", "space_group": "C2/c", "property": "refractive index and optical absorption", "method": {"name": "r²SCAN+U by independent particles, moved to HSE06's gap, without excitons, local fields, phonons or spin–orbit coupling", "program": "dft", "known_error": "We have no test on magnets, and in our tests on 54 other crystals with direct gaps over 1.2 eV, it missed the refractive index measured below the gap by 3% on average."}, "notes": ["In a magnet one shift for all transitions is crude, and those within an ion's own shell, which colour many such crystals, are missing.", "The onsets share the error of HSE06's gap. In our tests on 44 magnetic insulators of 3d metals, HSE06 missed the measured gap, mostly an edge of absorption, by 0.7 eV on average, and was usually too wide.", "Coordinates of k are in the reciprocal axes of the conventional cell.", "The remaining notes are on the crystal's structure and ground state.", "In our tests on oxides, the gap in r²SCAN with a U missed measured ones by 0.5 eV on average, and was about as often too wide as too narrow.", "r²SCAN+U can choose the wrong magnetic order, or give one to a crystal that really has none."], "caution": "Some of these results are doubtful; see the notes after them.", "structure": {"cell": {"a": 15.334, "b": 4.902, "c": 8.765, "beta": 114.58}, "sites": [["Li", "8f", 0.1894, 0.1417, 0.0509], ["Co", "4a", 0, 0, 0], ["P", "8f", 0.1025, 0.3686, 0.313], ["O", "4e", 0, 0.5279, 0.25], ["O", "8f", 0.1004, 0.1525, 0.4373], ["O", "8f", 0.1044, 0.2339, 0.1569], ["O", "8f", 0.1783, 0.4189, 0.8872]], "relaxed_in": "r²SCAN+U (U = 2.3 eV on Co)", "starting_structure": "a calculated one from the Materials Project"}, "values": {"refractive_index_at_long_wavelengths": 1.57, "electronic_permittivity": 2.46, "refractive_index_at_589_nm": 1.58, "refractive_index_at_589_nm_by_polarisation": {"along b": 1.58, "at 14° from c": 1.58, "at 10° from a": 1.59}, "birefringence_at_long_wavelengths": 0.012, "birefringence_at_589_nm": 0.012, "abbe_number": 60, "onset_of_direct_absorption_at_1_per_μm_eV": 5.52, "onset_above_band_gap_eV": 0.79, "onset_of_direct_absorption_at_10_per_μm_eV": 5.58, "direct_absorption_at_589_nm_per_μm": 0, "efficiency_of_an_ideal_solar_cell_0.5_μm_thick_by_direct_absorption_percent": 0.0}, "ground_state": {"method": "r²SCAN+U", "program": "dft", "energy_above_hull_meV_per_atom": 25, "magnetic_order": "antiferromagnetic"}, "notes_on_the_results": {"notes": ["Every transition is moved up by 1.11 eV, which makes the least direct gap 4.76 eV, as in HSE06. The band gap in HSE06 is 4.74 eV, and without phonons nothing is absorbed between the two.", "The transition across r²SCAN+U's least direct gap, at the zone-boundary point k = (0.5, 0.5, −0.5), is forbidden or nearly so: its Kane energy 2|p|²/m is under 0.01 eV. No transition at that point up to 3.0 eV higher has a mean Kane energy of 1 eV.", "Direct absorption that is under 1 per μm, but can still matter in a thick piece, begins at the least direct gap of 4.76 eV.", "Some polarisation reaches 1 per μm at 4.85 eV, but from 4.94 to 5.51 eV none does, and only at 5.58 eV do they all. The first polarisation lies along c and the last along a, 66° apart. In between, the strongest absorption falls back to 0.00 per μm, at 5.28 eV.", "Up to 12 eV, the mean ε₂, smoothed by 0.1 eV, has peaks of 0.66 at 5.7 eV and 0.89 at 7.8 eV.", "A weaker band lies below the main absorption, and the onset at 1 per μm may be either's.", "The remaining notes are on the crystal's structure and ground state.", "Another structure of this formula, one from the Materials Project in space group P2_1, lies 16 meV per atom below the crystal."]}, "run_times": {"this_property": ["HSE06 single point with band energies (24 atoms, 30 k-points, bands at 6 k-points, spin-polarised): 4.7 min on 16 vCPUs (Intel Xeon).", "r²SCAN+U single point with independent-particle optics (24 atoms, 160 k-points, 80-point k-mesh for the optics, 152 bands, k·p interpolation between the k-points, spin-polarised): 2.7 min on 16 vCPUs (Intel Xeon).", "r²SCAN+U single point with independent-particle optics (24 atoms, 160 k-points, 1 k-point for the optics, 50 empty bands, spin-polarised): 5.0 min on 32 vCPUs (Intel Xeon).", "Together these used 4.6 vCPU-hours."]}}